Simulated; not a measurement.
{"formula": "Ga2SiSe", "space_group": "I-42d", "property": "Bader charges", "method": {"name": "r²SCAN, with Bader's analysis of the density", "program": "our DFT code", "known_error": "In our tests on over 100 crystals, our DFT code's and VASP's mean charges of an element differed by 0.01 e in the median, and by about 0.3 e at most, in perchlorates, where our DFT code's match a calculation with all the electrons."}, "notes": ["A Bader charge is not an oxidation state: in a salt it's usually smaller, and in an alloy it also counts how the atoms share the space.", "Our own script averages the atoms' charges, and gives any maximum of the density on a bond between two like atoms of a non-metal or metalloid to those atoms.", "The remaining notes are on the crystal's structure and ground state.", "The gap in r²SCAN is typically 20 to 30% too narrow, by our tests."], "structure": {"cell": {"a": 5.679, "c": 11.481}, "sites": [["Ga", "8d", 0.2233, 0.25, 0.125], ["Si", "4a", 0, 0, 0], ["Se", "4b", 0, 0, 0.5]], "relaxed_in": "r²SCAN", "starting_structure": "a calculated one from the Alexandria database"}, "values": {"mean_charges_e": {"Ga": 0.51, "Si": -0.2, "Se": -0.82}, "mean_basin_volumes_Å3": {"Ga": 18.8, "Si": 24.1, "Se": 30.9}}, "ground_state": {"method": "r²SCAN", "program": "our DFT code", "energy_above_hull_meV_per_atom": 37, "magnetic_order": "none"}, "run_times": {"this_property": ["Our DFT code, r²SCAN single point with Bader charges (8 atoms, 200 k-points): 10 s on 4 vCPUs (AMD EPYC)."]}}